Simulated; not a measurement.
{"material": "amorphous Si oxynitride with 64% N", "nominal_atomic_percent": {"N": 38.55, "O": 21.69, "Si": 39.76}, "how_its_cells_were_made": "The learned potential PET-MAD-S 1.6 cooled 6 melts of about 98 atoms (starting temperature 3800 to 4400 K) at 83 to 98 K/ps, with its pressure corrected to DFT's, to 45% of their starting temperature, and then to 300 K in a few ps. VASP, in r²SCAN+rVV10 without spin, then relaxed each glass's atoms and volume at 0 K. Springs kept the hot anions from pairing. So fast a quench leaves more disorder than a real glass has, and the composition may really crystallise or unmix.", "cell": "Number 2 of 6. One cell's values scatter about the glass's.", "atoms_in_the_cell": {"N": 38, "O": 21, "Si": 39}, "structure": {"method": "A learned potential's quench, last relaxed in r²SCAN+rVV10 by our DFT code.", "cubic_cell_side_angstrom": 10.373, "positions_angstrom": {"N": [[4.42, 9.76, 0.64], [9.5, 0.72, 0.55], [1.82, 10.34, 7.46], [6.49, 2.24, 4.6], [6.5, 1.46, 0.33], [3.84, 0.89, 5.86], [4.67, 6.21, 4.1], [4.04, 2.38, 0.89], [2.8, 4.86, 9.71], [9.25, 6.65, 6.81], [8.15, 3.78, 6.85], [10.06, 9.31, 5.98], [2.1, 0.52, 1.68], [8.5, 2.92, 9.65], [5.55, 7.19, 1.32], [1.78, 2.43, 6.7], [7.23, 9.22, 0.32], [2.18, 5.82, 4.03], [3.04, 7.99, 2.5], [10.21, 4.73, 2.89], [6.13, 4.37, 0.66], [4.38, 6.29, 7.36], [0.27, 4.38, 8.1], [3.92, 5.07, 1.97], [9.55, 8.41, 9.09], [3.93, 0.92, 3.43], [8.98, 1.17, 4.59], [9.48, 1.34, 7.37], [4.38, 1.09, 8.73], [0.47, 3.61, 0.48], [7.96, 3.02, 2.2], [0.51, 6.39, 9.57], [0.26, 4.59, 5.62], [4.85, 3.85, 8.99], [0.24, 7.2, 4.3], [5.96, 7.74, 6.25], [2.35, 8.89, 5.01], [1.38, 8.96, 0.51]], "O": [[7.53, 10.0, 6.45], [2.21, 3.16, 2.62], [7.5, 0.44, 2.52], [9.43, 7.84, 1.13], [8.01, 8.13, 4.66], [7.79, 5.8, 2.17], [0.03, 2.06, 2.64], [1.41, 0.94, 4.54], [7.57, 6.59, 10.08], [5.52, 8.03, 9.16], [1.28, 7.66, 7.31], [3.98, 9.04, 7.46], [10.34, 9.88, 2.81], [0.85, 1.76, 9.21], [4.81, 2.89, 6.69], [3.59, 3.51, 4.61], [8.06, 4.47, 4.4], [6.78, 1.87, 7.89], [6.0, 4.87, 5.82], [5.86, 9.89, 4.53], [2.86, 4.5, 6.89]], "Si": [[9.44, 4.92, 6.84], [8.26, 2.5, 7.99], [10.26, 7.21, 8.11], [3.55, 4.86, 3.66], [8.49, 4.53, 2.85], [1.98, 7.57, 3.92], [4.33, 6.74, 2.43], [3.54, 0.19, 7.54], [9.44, 7.79, 5.38], [0.68, 3.47, 2.14], [9.99, 2.24, 10.18], [5.64, 8.58, 0.31], [5.23, 1.01, 4.61], [2.82, 0.14, 4.57], [6.73, 5.93, 0.95], [4.28, 4.09, 0.4], [1.07, 4.78, 9.66], [3.35, 2.72, 6.02], [1.3, 4.03, 6.82], [1.33, 9.04, 6.46], [8.34, 8.02, 10.25], [0.83, 1.35, 7.65], [5.29, 2.47, 8.16], [3.76, 4.96, 8.26], [0.54, 5.51, 4.23], [7.21, 3.04, 0.58], [3.09, 1.81, 2.18], [5.21, 6.27, 5.74], [0.28, 7.82, 0.05], [6.82, 8.93, 5.44], [7.06, 3.74, 5.47], [7.75, 0.35, 0.9], [2.86, 9.33, 1.35], [7.76, 1.75, 3.45], [4.81, 1.04, 0.07], [4.99, 7.81, 7.67], [8.98, 0.29, 6.11], [0.5, 10.27, 1.3], [0.03, 0.86, 3.71]]}}, "density": {"method": "The volume that VASP's r²SCAN+rVV10 gave after the learned potential's quench.", "known_error": "It was 4% from the measured density (root mean square) in 45 oxide glasses and dense films.", "g_per_cm3": 2.92}, "thermal_conductivity": {"method": "Calculated by the harmonic theory of Allen and Feldman, in r²SCAN+rVV10 without spin, by our plane-wave PAW DFT code. That relaxed the cell's atoms again at its volume, to 0.003 eV/Å, and found its force constants by perturbation theory, at 500 eV and Γ. They were interpolated to 4×4×4 wavevectors, with the long-ranged forces of the Born charges. A mode's diffusivity sums its couplings to the others by the heat flux, and we gave that sum's delta function a Gaussian's standard deviation of 1.8 meV, which is four spacings of the lower half of the modes. The modes have Bose–Einstein statistics, and the structure is frozen at every temperature. Anharmonicity, the long free paths of sound waves, any electrons' heat and a film's interfaces are left out.", "known_error": "It usually reads low, and it failed its check on films. For about 55 bulk oxide glasses at room temperature, it gave a median 0.8 of the measured value, and 0.65 to 1.1 for eight in ten. About a quarter of those were measured as diffusivities, which we multiplied by our own heat capacities. For 19 oxide and nitride films the median was 0.8 too, but that range was 0.5 to 1.6, and it predicted the changes between one laboratory's films no better than assuming none. In–Zn and In–Ga–Zn oxides read 0.45 to 0.75, and no oxide of Hf or Zr could be checked. Other temperatures are nearly unchecked, and the cold values can be much lower still, as Si₃N₄'s was at 100 K.", "cautions": ["Some of these results are doubtful; see the notes after them."], "at_300_k_w_per_m_k": 1.33, "along_x_y_and_z_at_300_k_w_per_m_k": [1.4, 1.38, 1.22], "by_temperature_w_per_m_k": {"100 K": 0.488, "150 K": 0.79, "200 K": 1.02, "250 K": 1.2, "300 K": 1.33, "400 K": 1.52, "500 K": 1.63, "600 K": 1.7}, "notes_on_the_results": {"cautions": ["In this cell, halving or doubling the Gaussian changes the value at 100 K by 14%."]}}, "dielectric_response": {"method": "Perturbation theory in r²SCAN+rVV10 by our DFT code, on a shifted 2×2×2 mesh, with the ions' part from the harmonic modes at Γ. One soft mode can dominate that part in a cell.", "known_error": "These weren't themselves checked against measurements. In 356 oxide cells both constants were a median 2% above those of a method in VASP, whose static constant erred by about 25% against measured oxides. That one was 1.6 to 1.8 times too high for five of nine films with much La or Zr, and only 0.4 to 0.6 of the four highest measured constants, those of Nb₂O₅, SrTa₂O₆, LaLuO₃ and a bismuth borate.", "electronic_dielectric_constant": 3.48, "static_dielectric_constant": 7.33, "mean_born_charges_e": {"N": -2.31, "O": -1.93, "Si": 3.29}}, "run_times": ["r²SCAN+rVV10 relaxation, perturbation theory with a field and Allen–Feldman sums in our DFT code (98 atoms): 335 s on 16 vCPUs (AMD EPYC)."]}